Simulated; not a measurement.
{"formula": "C8H5CuN2O2", "space_group": "P2_1/c", "property": "orbital make-up of the electronic states", "method": {"name": "r²SCAN+rVV10, with Löwdin's projections of the states", "program": "our DFT code", "known_error": "In our tests on 61 crystals, our DFT code and VASP agreed within 0.05 eV on a centre and 1 point on a share nine times in ten, but another choice of orbitals often changes a share by 10 to 60% of itself, and typically moves a centre by 0.1 eV, or by 0.3 for an early metal's d and 0.7 for a metal's p."}, "notes": ["Our DFT code projects the states on free atoms' orbitals, made orthogonal by Löwdin's method, and our own script averages over energy, so counts and shares are approximate.", "A shell's centre is the mean energy of the middle 80% of its filled states, over all its element's atoms, and its marks are the means around their 10% and 90% points. Its count includes its share of the bonds, so a formally empty shell has one too.", "Energies are from the valence-band top, and states are counted down to −12 eV. A shell may have gaps between its marks, so its centre is a mean and needn't be a level. Weight in a distant band can pull a mark far out, and the centre too.", "The shares of the highest filled and the lowest empty state are means over any states that are degenerate with them. Those within 0.3 eV can differ, since a flatter band nearby can outweigh that state.", "The rest of the states lies in shells that aren't named, such as most elements' outer s, or in no orbital, as between the atoms. Most metals' empty p shells aren't projected on, so their neighbours' counts and shares take in part of that weight.", "The remaining notes are on the crystal's structure and ground state.", "r²SCAN binds monovalent Cu in oxides too weakly against divalent Cu and the metal, by about 0.1 eV for each Cu atom in our test against measurement. So it makes Cu₂O unstable against CuO and Cu, though the real one is stable.", "r²SCAN+rVV10 puts Cu's and Ag's filled d levels too high, so such a compound's gap is typically 0.6 to 1.1 eV too narrow, and can close."], "caution": "Some of these results are doubtful; see the notes after them.", "structure": {"cell": {"a": 6.97, "b": 7.736, "c": 12.71, "beta": 101.94}, "sites": [["Cu", "4e", 0.0484, 0.0278, 0.0989], ["C", "4e", 0.1657, 0.0079, 0.3516], ["C", "4e", 0.1713, 0.7104, 0.0306], ["C", "4e", 0.2525, 0.0709, 0.4583], ["C", "4e", 0.2543, 0.5378, 0.0471], ["C", "4e", 0.3291, 0.2381, 0.4731], ["C", "4e", 0.3342, 0.0231, 0.6506], ["C", "4e", 0.4092, 0.2041, 0.0759], ["C", "4e", 0.4136, 0.1869, 0.6645], ["O", "4e", 0.1468, 0.099, 0.2685], ["O", "4e", 0.1654, 0.694, 0.6123], ["N", "4e", 0.1008, 0.7328, 0.4313], ["N", "4e", 0.1044, 0.6571, 0.8465], ["H", "4e", 0.0394, 0.7096, 0.7743], ["H", "4e", 0.3227, 0.1803, 0.9031], ["H", "4e", 0.3301, 0.5598, 0.2187], ["H", "4e", 0.4699, 0.0747, 0.0879], ["H", "4e", 0.4768, 0.232, 0.7448]], "relaxed_in": "r²SCAN+rVV10", "starting_structure": "a measured one from the Crystallography Open Database"}, "values": {"filled_shells": {"Cu 3d": {"electrons_per_atom": 9.7, "centre_eV": -1.71, "lower_mark_eV": -3.4, "upper_mark_eV": -0.8}, "C 2p": {"electrons_per_atom": 2.4, "centre_eV": -6.65, "lower_mark_eV": -10.1, "upper_mark_eV": -3.3}, "O 2p": {"electrons_per_atom": 4.7, "centre_eV": -5.52, "lower_mark_eV": -9.1, "upper_mark_eV": -2.5}, "N 2p": {"electrons_per_atom": 3.0, "centre_eV": -6.78, "lower_mark_eV": -10.9, "upper_mark_eV": -2.2}, "H 1s": {"electrons_per_atom": 0.6, "centre_eV": -7.76, "lower_mark_eV": -10.9, "upper_mark_eV": -5.4}}, "shares_within_0.3_eV_of_the_valence_band_top_percent": {"Cu 3d": 75, "O 2p": 10, "N 2p": 3, "C 2p": 3, "the rest": 8}, "shares_within_0.3_eV_of_the_conduction_band_bottom_percent": {"C 2p": 62, "N 2p": 23, "O 2p": 4, "Cu 3d": 3, "H 1s": 1, "the rest": 8}, "shares_of_the_highest_filled_state_percent": {"Cu 3d": 72, "O 2p": 11, "C 2p": 4, "N 2p": 4, "the rest": 8}, "shares_of_the_lowest_empty_state_percent": {"C 2p": 62, "N 2p": 20, "O 2p": 3, "Cu 3d": 3, "H 1s": 1, "the rest": 10}}, "ground_state": {"method": "r²SCAN+rVV10", "program": "our DFT code", "energy_above_hull_meV_per_atom": 239, "magnetic_order": "none"}, "notes_on_the_results": {"notes": ["What a shell has below the lowest energy that is counted, as in the 2s bands of N, O and F, is left out, so its count can be short. That limit may run through a band here, so the marks and centres of C 2p, N 2p and H 1s may depend on it.", "The remaining notes are on the crystal's structure and ground state.", "Its volume ends 7% smaller than in the measured structure from which it began. The calculation leaves out thermal and zero-point expansion."]}, "run_times": {"this_property": ["Our DFT code, r²SCAN+rVV10 single point with density of states (72 atoms, 60 k-points, 280-point k-mesh for the density of states): 3.1 min on 16 vCPUs (AMD EPYC)."]}}